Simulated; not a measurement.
{"formula": "Y2Fe2Al", "space_group": "P4/mbm", "property": "relaxed structure and formation energy", "method": {"name": "r²SCAN", "program": "dft", "known_error": "On magnetic metals in our tests, it missed measured formation enthalpies by 0.08 eV per atom and volumes by 2% on average. Its competing phases and elements may have used any of our builds. Put on one zero, their energies agreed within 0.13 meV per atom in nine of ten, but about one magnetic run in fifty ended in another state."}, "notes": ["A learned potential took the relaxation's first steps, and DFT finished it. No distortion of lower symmetry was looked for, except any that an order of spins or orbitals brings, so the crystal may be unstable against one.", "The hull is built from a list of measured and predicted phases of these elements, in the same method. Most of those were relaxed by a learned potential and then loosely by DFT, which in a few left the potential's cell as it was.", "In our tests the cohesive energies of 22 transition metals missed by 0.4 eV per atom on average, and a compound carries its elements' errors in proportion.", "The states at the Fermi level are averaged over about 0.1 eV.", "The formation energy is relative to hcp Y (ferromagnetic in r²SCAN, unlike the real metal; the moments lower that metal by about 40 meV per Y atom), ferromagnetic bcc Fe and fcc Al.", "Our list of phases has no other structure of this formula, so none was compared.", "r²SCAN puts the magnetic metals Cr, Fe and Co too low in energy beside many of their compounds, so one that has been made can seem unstable, most of all where that element is among its competing phases. In our tests, the formation energies of CoSb, Co₂P, Zr₂Co, HfCo₂, FeGe, FeSi and Cr₃Si lay about 0.1 to 0.2 eV per atom above measured ones, but those of Pt's alloys with Cr or Fe (CrPt₃, FePt, FePt₃ and Fe₃Pt) lay about as far below.", "r²SCAN can give a metal moments that are too large, or that the real one lacks, and can choose the wrong order."], "values": {"formation_energy_eV_per_atom": -0.073, "energy_above_hull_meV_per_atom": 135, "cohesive_energy_eV_per_atom": 4.31, "band_gap_eV": 0.0, "states_at_fermi_level_per_eV_per_atom": 0.63, "unenhanced_sommerfeld_coefficient_mJ_per_K2_per_mol_of_atoms": 1.48, "density_g_per_cm3": 5.21, "volume_Å3_per_atom": 20.16, "magnetic_order": "ferromagnetic", "kind_of_order_is_decided_in_this_method": true, "net_moment_μB_per_formula_unit": 3.87, "dimensions_of_bonding": 3, "is_polar": false, "nearest_neighbours_Å": {"Fe–Fe": 2.3, "Fe–Al": 2.79, "Y–Fe": 2.89}, "neighbours": {"Y": "6 Fe (2 at 2.89 and 4 at 2.96 Å), 4 Al at 3.30 Å and 5 Y (1 at 3.53 and 4 at 3.62 Å)", "Fe": "1 Fe at 2.30 Å, 2 Al at 2.79 Å and 6 Y (2 at 2.89 and 4 at 2.96 Å)", "Al": "4 Fe at 2.79 Å and 8 Y at 3.30 Å [cuboctahedron]"}, "lowest_mixture_of_other_formulas": [{"formula": "Y3Al2", "space_group": "I4/mcm", "share_of_atoms": 0.5, "formation_energy_eV_per_atom": -0.4, "structure_is_by_analogy": true}, {"formula": "Y6Fe23", "space_group": "Fm-3m", "share_of_atoms": 0.483, "formation_energy_eV_per_atom": -0.017, "structure_is_from": "the Materials Project"}, {"formula": "Fe", "share_of_atoms": 0.017}], "energy_above_that_mixture_meV_per_atom": 135}, "structure": {"cell": {"a": 6.967, "c": 4.153}, "sites": [["Y", "4g", 0.1792, 0.6792, 0], ["Fe", "4h", 0.3832, 0.8832, 0.5], ["Al", "2b", 0, 0, 0.5]], "relaxed_in": "r²SCAN", "before_relaxation": {"source": "a calculated one from the Alexandria database", "space_group": "P4/mbm", "cell": {"a": 6.83, "c": 4.196}, "sites": [["Y", "4g", 0.1811, 0.6811, 0], ["Fe", "4h", 0.3854, 0.8854, 0.5], ["Al", "2b", 0, 0, 0.5]]}}, "run_times": {"relaxation_and_ground_state": ["The learned potential PET-OMat, first guess at the structure, which DFT may not use (10 atoms): 11 s on 4 vCPUs (AMD EPYC).", "r²SCAN single point, 8 runs (10 atoms): from 10 s (48 k-points, spin-polarised) to 34 s (216 k-points, spin-polarised, light settings) on 4 vCPUs (Intel Xeon), summing to 2.9 min.", "r²SCAN single point, 10 runs (spin-polarised): from 13 s (10 atoms, 400 k-points) to 71 s (40 atoms, 100 k-points) on 16 vCPUs, summing to 5.2 min.", "r²SCAN relaxation, 5 runs (spin-polarised): from 14 s (10 atoms, 192 k-points, 5 steps) to 2.2 min (40 atoms, 64 k-points, 5 steps) on 16 vCPUs (Intel Xeon), summing to 4.3 min.", "r²SCAN single point with band energies (10 atoms, 400 k-points, bands at 128 k-points, spin-polarised): 22 s on 16 vCPUs (Intel Xeon).", "Together these used 2.8 vCPU-hours."]}}